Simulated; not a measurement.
{"material": "amorphous Sb₅S₇₃Te₂₂", "family": "infrared chalcogenide glasses", "design": {"base": "S", "second": "Sb", "second_percent": 5, "third": "Te", "third_percent": 22, "fourth": null, "fourth_percent": 0}, "nominal_atomic_percent": {"S": 73.0, "Sb": 5.0, "Te": 22.0}, "method": "A learned potential (a NEP) made 4 melts of about 100 atoms at 1400 K. The DFT code then cooled them on r²SCAN+rVV10's own forces, from 1200 to 300 K at 14 K/ps under 0.3 GPa, at Γ, with large-core PAW datasets, a cutoff of 300 eV, a smearing of 0.15 eV, steps of 7 fs and a loose convergence of the electrons. It then relaxed the atoms and the volume at 0 K, with its usual datasets. The load was chosen to bring six trial glasses near their measured densities when a learned potential cooled them. So fast a quench leaves more disorder than a real glass has, and the composition may really crystallise or unmix. The DFT code calculated the cells in r²SCAN+rVV10 at Γ, without spin. A cell counts as relaxed if no force is over 0.15 eV/Å. A learned potential proposes how the ions follow a strain or a field, and directions in which it slides are pinned. That can leave one cell's modulus a fifth too high. The moduli are Voigt's averages, an upper bound. Neighbours are counted within 0.4 Å of the sum of their covalent radii but not across four-membered rings, and their means are over the atoms. The mean bond length averages each kind of bond's median. The formation energy is from the elements' crystals, in the same build and at the same cutoff but on their own k-meshes, with no correction. The electrons' responses are plain r²SCAN's. ε∞ and the Born charges are by perturbation theory, on a shifted 2×2×2 mesh. The spectrum is the DFT code's, of independent electrons on a 2×2×2 mesh, with the empty bands raised by HSE06's shift. Tauc's line is fitted where α is 100,000 to 400,000 per cm. The index is at 1550 nm, from that spectrum alone. The index leaves out the defects' absorption, below the Tauc gap or under 0.25 eV in r²SCAN. From that cut up to the foot of the range of Tauc's fit, or to 0.2 eV above the cut if that is higher, ε₂ is capped by a curve of Tauc's form, (1 − cut/E)², which is scaled to meet the spectrum there, so that ε₂ falls to zero with no step. That shape is a choice. The index's standard error holds the cut and the cap still. A nearly gapless cell's index can be a fifth from the others'. In plain r²SCAN the mean gap of the cells is 1.07 eV at Γ, but 1.01 eV on the spectrum's mesh, so a gap at Γ can overstate a cell's band gap.", "check_against_measurements": "None of these values has been checked against measurements.", "density_g_per_cm3": {"mean": 3.235, "standard_error": 0.024, "cells": 4}, "youngs_modulus_gpa": null, "refractive_index": {"mean": 2.526, "standard_error": 0.022, "cells": 4}, "static_dielectric_constant": {"mean": 8.712, "standard_error": 0.505, "cells": 4}, "tauc_gap_ev": {"mean": 1.562, "standard_error": 0.039, "cells": 4}, "mean_coordination": {"mean": 2.075, "standard_error": 0.016, "cells": 4}, "mean_bond_length_angstrom": {"mean": 2.294, "standard_error": 0.007, "cells": 4}, "formation_energy_ev_per_atom": {"mean": 0.064, "standard_error": 0.004, "cells": 4}, "reuss_lower_bound_on_youngs_modulus_gpa": null, "neighbours": {"S": {"S": {"number": 1.308, "median_distance_angstrom": 2.056}, "Sb": {"number": 0.202, "median_distance_angstrom": 2.483}, "Te": {"number": 0.462, "median_distance_angstrom": 2.441}}, "Sb": {"S": {"number": 2.95, "median_distance_angstrom": 2.483}, "Te": {"number": 0.1, "median_distance_angstrom": 2.902}}, "Te": {"S": {"number": 1.534, "median_distance_angstrom": 2.441}, "Sb": {"number": 0.023, "median_distance_angstrom": 2.902}, "Te": {"number": 0.636, "median_distance_angstrom": 2.763}}}, "spectrum": {"note": "Near and below the gap it includes the defect states that so fast a quench leaves. There one cell's transition can dominate, and so coarse a mesh can exaggerate it.", "photon_energy_ev": [0.6, 1.1, 1.6, 2.1, 2.6, 3.1, 3.6, 4.1, 4.6], "epsilon_2": [0.0, 0.001, 0.429, 1.54, 4.162, 5.985, 6.779, 7.066, 6.657]}, "each_cells_hse06_gap_between_levels_at_gamma_ev": [1.902, 1.417, 1.229, 1.573], "hse06_shift_of_the_spectrum_ev": 0.529, "each_cells_refractive_index": [2.471, 2.578, 2.521, 2.534], "notes_on_the_results": {"why_null": "Values of youngs_modulus_gpa and reuss_lower_bound_on_youngs_modulus_gpa that aren't known to be sound are left out.", "remarks": ["HSE06's highest filled and lowest empty levels at Γ may be a defect's.", "HSE06's shift is how much further apart it puts the six levels on each side of the gap, on average, than r²SCAN does.", "Tauc's line is fitted to the cells' mean r²SCAN spectrum of independent electrons, raised by HSE06's shift, where α is 100,000 to 400,000 cm⁻¹.", "The cells that have a spectrum have a mean density of 3.235 g/cm³.", "The index depends on the place and the shape of its cut. With a linear ramp from 0.2 eV below the cut to 0.2 eV above it, in place of the cap, it would be 2.535."]}, "run_times": ["melt and quench on a learned NEP in LAMMPS, and an anneal on PET-MAD-S 1.6, of which only 4 hot melts are used here, 6 runs (98 to 102 atoms): 759 to 841 s each on 4 vCPUs (Intel Xeon).", "r²SCAN+rVV10 dynamics in the DFT code, for one of a quench's four stages, 16 runs (98 to 102 atoms): 254 to 476 s each on one H100.", "r²SCAN+rVV10 relaxation, 4 runs (98 to 102 atoms): 73 to 315 s each on 8 vCPUs (AMD EPYC).", "r²SCAN optical spectrum and HSE06 levels in the DFT code, 4 runs (98 to 102 atoms): 68 to 235 s each on 16 vCPUs (AMD EPYC, Intel Xeon).", "r²SCAN+rVV10 elastic constants in the DFT code, with the ions' moves proposed by the learned potential PET-MAD-S 1.6, 4 runs (98 to 102 atoms): 187 to 279 s each on 16 vCPUs (AMD EPYC, Intel Xeon).", "r²SCAN response to a field in the DFT code, 4 runs (98 to 102 atoms): 14 to 18 s each on one H100.", "r²SCAN+rVV10 force constants in the DFT code, along moves proposed by the learned potential PET-MAD-S 1.6, 4 runs (98 to 102 atoms): 103 to 168 s each on 16 vCPUs (AMD EPYC, Intel Xeon)."]}